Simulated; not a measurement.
{"formula": "NaInGe2O6", "space_group": "C2/c", "property": "orbital make-up of the electronic states", "method": {"name": "r²SCAN, with Löwdin's projections of the states", "program": "our DFT code", "known_error": "In our tests on 61 crystals, our DFT code and VASP agreed within 0.05 eV on a centre and 1 point on a share nine times in ten, but another choice of orbitals often changes a share by 10 to 60% of itself, and typically moves a centre by 0.1 eV, or by 0.3 for an early metal's d and 0.7 for a metal's p."}, "notes": ["Our DFT code projects the states on free atoms' orbitals, made orthogonal by Löwdin's method, and our own script averages over energy, so counts and shares are approximate.", "A shell's centre is the mean energy of the middle 80% of its filled states, over all its element's atoms, and its marks are the means around their 10% and 90% points. Its count includes its share of the bonds, so a formally empty shell has one too.", "What a shell has below the lowest energy that is counted, as in the 2s bands of N, O and F, is left out, so its count can be short.", "Energies are from the valence-band top, and states are counted down to −12 eV, or −17 for In 5s and Ge 4s. A shell may have gaps between its marks, so its centre is a mean and needn't be a level. Weight in a distant band can pull a mark far out, and the centre too.", "The shares of the highest filled and the lowest empty state are means over any states that are degenerate with them. Those within 0.3 eV can differ, since a flatter band nearby can outweigh that state.", "These states are calculated without spin–orbit coupling, which would split In 5p.", "The remaining notes are on the crystal's structure and ground state.", "The gap in r²SCAN is typically 20 to 30% too narrow, by our tests."], "caution": "Some of these results are doubtful; see the notes after them.", "structure": {"cell": {"a": 10.258, "b": 9.156, "c": 5.605, "beta": 107.2}, "sites": [["Na", "4e", 0, 0.1956, 0.25], ["In", "4e", 0, 0.6006, 0.25], ["Ge", "8f", 0.2089, 0.091, 0.7539], ["O", "8f", 0.1124, 0.4169, 0.1435], ["O", "8f", 0.1403, 0.0206, 0.9856], ["O", "8f", 0.1426, 0.2613, 0.6645]], "relaxed_in": "r²SCAN", "starting_structure": "a measured one from the Crystallography Open Database"}, "values": {"filled_shells": {"In 5s": {"electrons_per_atom": 0.5, "centre_eV": -4.87, "lower_mark_eV": -6.7, "upper_mark_eV": -2.6}, "In 5p": {"electrons_per_atom": 0.7, "centre_eV": -3.09, "lower_mark_eV": -5.2, "upper_mark_eV": -1.3}, "Ge 4s": {"electrons_per_atom": 0.5, "centre_eV": -7.01, "lower_mark_eV": -8.5, "upper_mark_eV": -4.4}, "Ge 4p": {"electrons_per_atom": 1.0, "centre_eV": -3.82, "lower_mark_eV": -5.9, "upper_mark_eV": -1.7}, "O 2p": {"electrons_per_atom": 5.0, "centre_eV": -2.04, "lower_mark_eV": -5.4, "upper_mark_eV": -0.4}}, "shares_within_0.3_eV_of_the_valence_band_top_percent": {"O 2p": 97, "the rest": 2}, "shares_within_0.3_eV_of_the_conduction_band_bottom_percent": {"In 5s": 20, "Ge 4s": 19, "O 2p": 12, "In 5p": 1, "Ge 4p": 1, "the rest": 47}, "shares_of_the_highest_filled_state_percent": {"O 2p": 97, "Ge 4p": 1, "the rest": 2}, "shares_of_the_lowest_empty_state_percent": {"In 5s": 20, "Ge 4s": 19, "O 2p": 9, "the rest": 51}}, "ground_state": {"method": "r²SCAN", "program": "our DFT code", "energy_above_hull_meV_per_atom": 0, "magnetic_order": "none"}, "notes_on_the_results": {"notes": ["The rest of the states lies in shells that aren't named, such as most elements' outer s, or in no orbital, as between the atoms. At the conduction-band bottom it is so large that the named shells are a poor description. Most metals' empty p shells aren't projected on, so their neighbours' counts and shares take in part of that weight."]}, "run_times": {"this_property": ["Our DFT code, r²SCAN single point with density of states (20 atoms, 80 k-points, 891-point k-mesh for the density of states): 37 s on 16 vCPUs (AMD EPYC)."]}}